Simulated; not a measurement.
{"formula": "HfGeTe", "space_group": "P4/nmm", "property": "Bader charges", "method": {"name": "r²SCAN+rVV10, with Bader's analysis of the density", "program": "our DFT code", "known_error": "In our tests on over 100 crystals, our DFT code's and VASP's mean charges of an element differed by 0.01 e in the median, and by about 0.3 e at most, in perchlorates, where our DFT code's match a calculation with all the electrons."}, "notes": ["A Bader charge is not an oxidation state: in a salt it's usually smaller, and in an alloy it also counts how the atoms share the space.", "Our own script averages the atoms' charges, and gives any maximum of the density on a bond between two like atoms of a non-metal or metalloid to those atoms.", "Electrons between the atoms, as in an electride, count as an atom's unless the density has a maximum there.", "The values leave out spin–orbit coupling."], "structure": {"origin_choice": 2, "cell": {"a": 3.721, "c": 9.908}, "sites": [["Hf", "2c", 0.25, 0.25, 0.214], ["Ge", "2a", 0.75, 0.25, 0], ["Te", "2c", 0.25, 0.25, 0.6526]], "relaxed_in": "r²SCAN+rVV10", "starting_structure": "a calculated one from the Materials Project"}, "values": {"mean_charges_e": {"Hf": 1.65, "Ge": -0.68, "Te": -0.98}, "mean_basin_volumes_Å3": {"Hf": 14.7, "Ge": 19.4, "Te": 34.5}}, "ground_state": {"method": "r²SCAN+rVV10", "program": "our DFT code", "energy_above_hull_meV_per_atom": 0, "magnetic_order": "none"}, "run_times": {"this_property": ["Our DFT code, r²SCAN+rVV10 single point with Bader charges (6 atoms, 845 k-points): 21 s on 4 vCPUs (AMD EPYC)."]}}